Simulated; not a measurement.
{"formula": "TbInO3", "space_group": "P6_3cm", "property": "the gap in a hybrid whose exact exchange follows the crystal's screening at every distance", "method": {"name": "a range-separated dielectric-dependent hybrid, starting from the crystal as relaxed in r²SCAN", "program": "dft", "run_in": "DD-RSH-CAM", "in_general": "DD-RSH-CAM (Chen et al., 2018, Phys. Rev. Materials 2, 073803) has full exact exchange at short range, and at long range a share 1/ε∞, by r²SCAN. Elements beyond Ni bring spin–orbit coupling, except beside some lanthanides. Zero-point motion is omitted. On 37 semiconductors without O or Cu, at measured cells, its mean error was 0.16 eV, and plain HSE06's 0.22. Many oxides' gaps are 0.5 to 1 eV too wide. The DFT code gives the permittivity, the screening and the levels. Our own scripts fit the range, and find the band edges, taking levels between the k-mesh's points from a like hybrid of shorter range.", "caveats": ["Our PAW files hold the 4f electrons of Tb in the core, as those of a trivalent ion, so its 4f moments and levels are left out unless a method treats that shell by name."]}, "notes": ["The DFT code calculated the crystal as relaxed in r²SCAN, with no atom moved, and made its orbitals self-consistent in the dielectric-dependent hybrid DD-RSH-CAM. Here its share of exact exchange falls from 100% at short range to 24.4% at long range, and the rest is PBE's. The share is half way down when two electrons are 0.35 Å apart.", "The 4f electrons of Tb are held in the core, so this is the gap between the other bands, and any 4f level inside it is missed. The hybrid's stated error wasn't measured on such crystals.", "The DFT code can't include spin–orbit coupling with that core."], "values": {"band_gap_by_DD-RSH-CAM_in_eV": 4.68, "excess_of_the_least_direct_gap_over_the_band_gap_by_DD-RSH-CAM_in_eV": 0.31, "electronic_permittivity_by_r²SCAN": 4.1, "inverse_range_of_the_screening_in_Å⁻¹": 1.37}, "structure": {"cell": {"a": 6.312, "c": 12.279}, "sites": [["Tb", "2a", 0, 0, 0], ["Tb", "4b", "1/3", "2/3", 0.0374], ["In", "6c", 0.3335, 0, 0.2712], ["O", "2a", 0, 0, 0.3027], ["O", "4b", "1/3", "2/3", 0.2429], ["O", "6c", 0.3053, 0, 0.1004], ["O", "6c", 0.3626, 0, 0.4402]], "relaxed_in": "r²SCAN", "starting_structure": "a measured one from the Crystallography Open Database"}, "notes_on_the_results": {"notes": ["The share at long range is the inverse of the electronic permittivity, which by perturbation theory in r²SCAN is 4.10, the mean of the principal values 4.07, 4.07 and 4.18.", "The inverse range, μ = 1.37 Å⁻¹, is fitted to the screening, as calculated at 1788 wavevectors in the random-phase approximation on r²SCAN's bands.", "Band gap in DD-RSH-CAM, without spin–orbit coupling: 4.68 eV, indirect, from a point near k = (0.38, 0, 0) to Γ. The least direct gap is 5.00 eV, at Γ. Here k is in the reciprocal axes of the conventional cell."]}, "run_times": {"this_calculation": ["r²SCAN DFPT permittivity and Born charges with their ground state (30 atoms, 75 k-points, 144-point k-mesh for the field's response in a reduced basis): 3.6 min on 16 vCPUs (AMD EPYC).", "RPA@r²SCAN dielectric matrix at one q-point with its ground state (30 atoms, 4 k-points, 1,767 empty bands, 150 eV screening cutoff): 65 s on 16 vCPUs (AMD EPYC).", "DD-RSH-CAM single point (30 atoms, 32 k-points): 1.8 min on 16 vCPUs (AMD EPYC).", "DD-RSH-CAM's screened stand-in single point with band energies (30 atoms, 32 k-points, bands at 3 k-points): 5.7 min on 16 vCPUs (Intel Xeon).", "Together these used 3.2 vCPU-hours."]}}